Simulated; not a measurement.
{"formula": "SrHF", "space_group": "P4/nmm", "property": "band gap", "method": {"name": "HSE06, without phonons or spin–orbit coupling, but for the values that name the coupling", "program": "dft", "known_error": "In our tests on 150 semiconductors to which it gave 1 to 4 eV, HSE06 missed the measured gap by 0.3 eV on average, and was up to about 1 eV too narrow in ionic ones."}, "values": {"band_gap_eV": 3.99, "gap_type": "direct", "valence_top_at": "Z", "conduction_bottom_at": "Z", "least_direct_gap_eV": 3.99, "band_gap_with_spin_orbit_eV": 3.99}, "structure": {"origin_choice": 2, "cell": {"a": 4.118, "c": 5.818}, "sites": [["Sr", "2c", 0.25, 0.25, 0.2546], ["H", "2a", 0.75, 0.25, 0], ["F", "2b", 0.75, 0.25, 0.5]], "relaxed_in": "r²SCAN", "starting_structure": "a calculated one, made by putting other elements into a structure from the Materials Project or the Crystallography Open Database and relaxing it with the learned potential PET-OMat"}, "ground_state": {"method": "r²SCAN", "program": "dft", "energy_above_hull_meV_per_atom": 15, "band_gap_eV": 3.27, "magnetic_order": "none"}, "notes_on_the_results": {"notes": ["Spin–orbit coupling doesn't change the gap in r²SCAN on this structure, and so is taken not to change HSE06's."]}, "run_times": {"this_property": ["HSE06 single point with band energies (6 atoms, 64 k-points, bands at 1 k-point): 3 s on 16 vCPUs (AMD EPYC).", "r²SCAN+SOC single point with band energies (6 atoms, 96 k-points, with a search for the band edges over many further k-points): 3 s on 16 vCPUs (AMD EPYC).", "Together these used 96 vCPU-seconds.", "Of these, the runs added for a study of the band edges with spin–orbit coupling (methods run: r²SCAN+SOC) used 48 vCPU-seconds.", "A calculation may also rest on runs that weren't added for it."]}}